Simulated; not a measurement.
{"formula": "KUGeO5", "space_group": "C2/c", "property": "magnetic ordering temperature, exchange couplings and magnons", "method": {"name": "r²SCAN+U (U = 1 eV on uranium) fit to collinear orders' energies, with a classical Monte Carlo", "program": "The DFT code and UppASD 6.0.2", "known_error": "Our tests had too few crystals with such spins to give its error."}, "notes": ["These values belong to the calculated collinear order, which may well not be the real one, and another order would have others.", "The couplings are from the energies of collinear orders, with the relaxed crystal held. 16 runs were made, in cells of up to 32 atoms. The k-meshes have 20 to 45 points.", "The Curie–Weiss temperature is much rougher than an ordering temperature, and can have the wrong sign where couplings compete.", "With the same couplings, quantum spins S would have mean-field and Curie–Weiss temperatures (S + 1)/S times as large as these classical ones.", "With a U the couplings and magnons may still be too strong. Classical spins order too low, which can hide that in the temperature.", "The remaining notes are on the crystal's structure and ground state.", "The ground state's moments on uranium are the spins alone, without the orbital moments that spin–orbit coupling brings. The real moments on uranium, and their order, may be quite different, or they may vanish.", "In our tests on UO₂, CeO₂ and CeF₃, the gap in r²SCAN+U was about 1 to 3 eV too narrow (against the measured gaps in Chen and Kaltsoyannis, J. Phys. Chem. C 126, 11426, 2022; Lukens et al., Chemical Science, 2023; and Itoh et al., Journal of Luminescence, 2009).", "With spin–orbit coupling a gap in r²SCAN+U is usually too narrow, so it needn't be nearer the real one than the gap without.", "r²SCAN+U can choose the wrong magnetic order, or give one to a crystal that really has none."], "caution": "Some of these results are doubtful; see the notes after them.", "structure": {"cell": {"a": 7.327, "b": 9.648, "c": 7.947, "beta": 114.98}, "sites": [["K", "4e", 0, 0.3342, 0.25], ["U", "4a", 0, 0, 0], ["Ge", "4e", 0, 0.6861, 0.25], ["O", "4e", 0, 0.0663, 0.25], ["O", "8f", 0.089, 0.2079, 0.6196], ["O", "8f", 0.1913, 0.4249, 0.898]], "relaxed_in": "r²SCAN+U (U = 1 eV on uranium)", "starting_structure": "a calculated one from the Alexandria database"}, "values": {"neel_temperature_K": null}, "ground_state": {"method": "r²SCAN+U", "program": "dft", "energy_above_hull_meV_per_atom": 5, "magnetic_order": "antiferromagnetic"}, "notes_on_the_results": {"notes": ["Because of the f moments of U, none of the figures below is given as a value.", "They are fitted to E = −Σ J e·e over pairs of unit vectors, so a positive J favours parallel spins. There are 7 couplings, out to 7.9 Å, which take in those of longer bonds. The fit misses the energies by 0.00 meV per spin, where those energies span 5.2 meV per spin. The spins are U 1.0 μB, by the orders' net moments. Spin–orbit coupling is left out, and the functional describes the f moments of U badly, so what follows may be far from the truth. One of the orders lies 0.16 meV per spin below the calculated order.", "The chief couplings in meV, each with the first atom's number of such neighbours and how their spins lie: U–U −2.45 (2 at 3.97 Å, opposed), −0.10 (2 at 6.06 Å, parallel), 0.00 (2 at 6.06 Å, parallel), −0.01 (4 at 6.34 Å, opposed), −0.05 (2 at 6.70 Å, opposed), 0.00 (2 at 7.33 Å, parallel), +0.04 (2 at 7.95 Å, parallel).", "All of one atom's couplings add up to: U +4.93 meV. In such a sum each counts as positive where it favours this order. In the model, parallel spins lie 5.0 meV per spin above this order, with the structure held.", "Cooled in UppASD, the model ends in another collinear order, 0.16 meV per spin below this order. That gain is 6.0% of the cooled state's energy. In that state the U–U pairs at 6.06 Å that are parallel in this order have a mean cosine of −1.00, and the U–U pairs at 6.34 Å that are opposed in this order have a mean cosine of +1.00.", "In a classical Monte Carlo (UppASD) the cooled state orders at 6.3 K, against 20 K in mean field. That state isn't the collinear order that was calculated. The Curie–Weiss temperature is −20 K for these classical spins."]}, "run_times": {"this_property": ["r²SCAN+U single point, 15 runs (spin-polarised): from 14 s (16 atoms, 45 k-points) to 1.7 min (32 atoms, 24 k-points) on 16 vCPUs, summing to 14 min.", "r²SCAN+U single point (16 atoms, 45 k-points, spin-polarised): 1.7 min on 4 vCPUs (Intel Xeon).", "UppASD, classical Heisenberg Monte Carlo temperature scan with the model's ground state (2 spins and 16 couplings per cell, supercells of some thousands of spins): 18 s on 16 vCPUs (Intel Xeon).", "Together these used 3.8 vCPU-hours."]}}